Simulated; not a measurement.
{"formula": "MoS2", "space_group": "P6_3/mmc", "property": "a dopant's or impurity's charge states, levels and formation energy", "of": {"defect": "interstitial As"}, "series": ["Guests between the atoms in MoS2 (P6_3/mmc)", "As between the atoms in different crystals"], "results": {"r²SCAN+rVV10": {"method": {"name": "r²SCAN+rVV10 supercell at one k-point, searched from several starting structures in PBEsol, corrected for its size, and set against HSE06's band edges, with the energies of the states that are stable or nearly so from a larger supercell of 114 atoms at four k-points", "program": "VASP 6.6.1 for the supercells and the alignment of the band edges, and our DFT code for the host's permittivities, gap in HSE06 and competing phases, with our own scripts for the search, the relaxations and the size correction", "known_error": "As it's run here, against 10 measured levels of interstitials (all in Si or Ge), this method was 0.08 eV off on average, or 7% of the gap (18% at worst), where guessing mid-gap is 27% off. Any that it didn't find in the gap (2) count as at its edge. That passed our mark. The tests of the method as it's run here weren't blind: the calculation, and our rules for which values count, were refined after results on those cases had been seen, though nothing was fitted to them. Formation energies were checked only for 8 interstitial 3d metals in Si, and were 0.43 eV (16%) from measured ones on average, and mostly too low.", "formation_energies": "They are VASP's, all lowered by 0.03 eV, which is our DFT code's difference from it on single points at a charge of −1, each with its own elements. That is because VASP's PAW files here are lighter."}, "values": {"host_band_gap_in_HSE06_eV": 1.48, "stable_charges": [2, 1, -1], "further_charges_may_be_stable": true, "transition_levels": [{"charges": "+2/+1", "above_valence_band_eV": 0.4, "below_conduction_band_eV": 1.08}, {"charges": "+1/-1", "above_valence_band_eV": 0.72, "below_conduction_band_eV": 0.76}], "formation_energy_with_fermi_level_at_valence_band_top_eV": {"+3": 3.38, "+2": 3.35, "+1": 3.75, "0": 4.55, "-1": 5.19, "-2": 7.3}, "formation_energy_with_fermi_level_in_mid_gap_eV": 4.45, "growth_for_these_energies": {"favours_the_defect": "most", "chemical_potentials_from_elements_at_0_K_eV": {"As": 0.0}, "in_equilibrium_with": ["elemental As"]}, "unpaired_electrons": {"+2": 1, "+1": 2, "-1": 0}, "capture_of_a_carrier": {"check_of_the_relaxation_energy": {"method": "r²SCAN+rVV10 in VASP, on its own structures, corrected for each cell's size", "in_the_first_supercell_at_one_k_point_eV": 0.08, "in_114_atoms_with_four_k_points_eV": 0.08}, "charge_before": 0, "captures": "hole", "zero_phonon_line_eV": 0.8, "relaxation_energy_eV": 0.08, "mean_phonon_energy_meV": 25, "huang_rhys_factor": 3.3, "classical_barrier_to_nonradiative_capture_eV": 1.61, "emission_peak_if_radiative_eV": 0.72, "emission_width_at_300_K_eV": 0.16}}, "bader_charges": {"method": "Bader's partition of r²SCAN+rVV10's density in our DFT code, on VASP's structures and spins, in units of e. They are usually much smaller than formal charges.", "by_the_cell's_charge": {"+2": {"guest": 0.91, "nearest_neighbours": [{"element": "S", "count": 6, "mean_charge": -0.69, "in_the_perfect_crystal": -0.66}]}, "+1": {"guest": 0.76, "nearest_neighbours": [{"element": "S", "count": 6, "mean_charge": -0.69, "in_the_perfect_crystal": -0.66}]}, "−1": {"guest": -0.02, "nearest_neighbours": [{"element": "Mo", "count": 3, "mean_charge": 1.19, "in_the_perfect_crystal": 1.32}, {"element": "S", "count": 1, "mean_charge": -0.45, "in_the_perfect_crystal": -0.66}]}}}, "second_code": {"method": "Our DFT code repeated the stable states in r²SCAN+rVV10 as single points on VASP's structures and spins, with its own PAW files and its own energies of the elements. It then searched each for a lower electronic state, with the spin free and the atoms held. The structures, the band edges, any change in a larger supercell and any hydrogen-like estimate are taken from the first calculation, so those aren't checked.", "levels_above_valence_band": {"(+2/+1)": {"VASP_eV": 0.4, "dft_eV": 0.41, "difference_as_percent_of_the_gap": 0.7}, "(+1/−1)": {"VASP_eV": 0.72, "dft_eV": 0.71, "difference_as_percent_of_the_gap": -0.2}}, "formation_energy_from_the_elements_in_mid_gap": {"VASP_eV": 4.48, "dft_eV": 4.45, "difference_as_percent": -0.8}, "search_by_charge": {"+2": "It found no state more than 0.05 eV lower.", "+1": "It found no state more than 0.05 eV lower.", "−1": "It found no state more than 0.05 eV lower."}}}, "HSE06": {"method": {"name": "HSE06 supercell at one k-point, with the atoms relaxed from where r²SCAN+rVV10 left them after a search in PBEsol, and corrected for its size, with r²SCAN+rVV10's changes of energy in a larger supercell of 114 atoms at four k-points", "program": "Our DFT code, after the semilocal runs in VASP 6.6.1, with our own scripts for the search, the relaxations and the size correction", "known_error": "As it's run here, against 9 measured levels of interstitials (all in Si or Ge), this method was 0.13 eV off on average, or 12% of the gap (28% at worst), where guessing mid-gap is 26% off. Any that it didn't find in the gap (2) count as at its edge. That missed our pass mark, since it lacked over a fifth of the levels. It gave no value for 1 more. The tests of the method as it's run here weren't blind: the calculation, and our rules for which values count, were refined after results on those cases had been seen, though nothing was fitted to them."}, "values": {"host_band_gap_eV": 1.35, "stable_charges": [2, 1, -1], "transition_levels": [{"charges": "+2/+1", "above_valence_band_eV": 0.36, "below_conduction_band_eV": 0.99}, {"charges": "+1/-1", "above_valence_band_eV": 0.5, "below_conduction_band_eV": 0.84}]}}, "DD-RSH-CAM": {"method": {"name": "DD-RSH-CAM supercell at one k-point, with the atoms relaxed from where r²SCAN+rVV10 left them after a search in PBEsol, and corrected for its size, with r²SCAN+rVV10's changes of energy in a larger supercell of 114 atoms at four k-points", "program": "Our DFT code, after the semilocal runs in VASP 6.6.1, with our own scripts for the search, the relaxations and the size correction", "known_error": "As it's run here, against 9 measured levels of interstitials (all in Si or Ge), this method was 0.23 eV off on average, or 20% of the gap (54% at worst), and mostly too high, where guessing mid-gap is 26% off. Any that it didn't find in the gap (2) count as at its edge. That missed our pass mark, since it lacked over a fifth of the levels. It gave no value for 1 more. The tests of the method as it's run here weren't blind: the calculation, and our rules for which values count, were refined after results on those cases had been seen, though nothing was fitted to them."}, "values": {"host_band_gap_eV": 1.38, "stable_charges": [2, 1, -1], "transition_levels": [{"charges": "+2/+1", "above_valence_band_eV": 0.35, "below_conduction_band_eV": 1.03}, {"charges": "+1/-1", "above_valence_band_eV": 0.52, "below_conduction_band_eV": 0.85}]}}}, "agreement": "The functionals r²SCAN+rVV10, HSE06 and DD-RSH-CAM agree that this defect can turn positive (a donor level) or negative (an acceptor level), and that it is stable at a charge of +2, +1 and −1. A level counts here however deep it is, and needn't dope the crystal. Further charges may be stable in r²SCAN+rVV10. Of the levels that can be compared, (+1/−1) differs most: r²SCAN+rVV10, HSE06 and DD-RSH-CAM put it 49%, 37% and 38% of the way up their gaps, and differ by 12% of the gap. These results aren't independent: the hybrids start from r²SCAN+rVV10's structures and spins, or from each other's, and try no other charge, and r²SCAN+rVV10 takes HSE06's band edges.", "formation_energy_from_the_elements_in_mid_gap": {"about": "The guest comes from its element at 0 K, and any atom that it replaces returns to its own, so no compound limits their chemical potentials. The Fermi level is in the middle of HSE06's gap, and each method has its own lowest charge there. The elements have r²SCAN's structures and magnetic orders in each method, but for weak moments and moves worth under 0.05 eV, and any change that r²SCAN found in a larger supercell is added in each. Unless it's noted otherwise, the r²SCAN and rev-vdW-DF2 values are VASP's, shifted by our DFT code's difference from it on single points in r²SCAN. The HSE06 value comes from the same code and supercells as its levels, with no dispersion forces. The rev-vdW-DF2 value comes from single points in VASP on r²SCAN's structures and spins, at each charge within 0.5 eV of the lowest in r²SCAN. HSE06's and rev-vdW-DF2's formation energies haven't been checked against measurements.", "r²SCAN+rVV10": {"program": "VASP, shifted towards our DFT code", "charge": -1, "energy_eV": 4.45}, "HSE06": {"program": "our DFT code", "charge": -1, "energy_eV": 4.42, "by_charge_with_fermi_level_at_valence_band_top_eV": {"+2": 3.73, "+1": 4.09, "−1": 5.1}}, "rev-vdW-DF2": {"program": "VASP, shifted towards our DFT code", "charge": -1, "energy_eV": 4.23}, "agreement": {"on_the_sign": "they agree", "spread_eV": 0.22, "spread_as_percent_of_the_mean_size": 5}}, "explaining_quantities": {"about": "These are for the first supercell, and the charges that came out stable, except those whose energy is only an estimate. Each functional relaxes from the last one's structure, and stops once it's predicted to gain under 8 meV more (16 in r²SCAN, after its first step), so distances may be a few hundredths of an Å off its own minimum, or still the last one's. One k-point can split bonds that should be equal, by as much as 6% for a soft centre in a narrow gap, and so a splitting of that size doesn't show a real distortion. A guest's move off its site may be false too. Orbitals are Kohn–Sham ones at the supercell's one k-point, which misses the band edges, and count from that functional's own valence-band top with no correction for the cell's charge, so they aren't transition levels. The nearest atoms needn't all be bonded.", "host_band_edges_on_r²SCAN+rVV10's_structure_with_the_mean_potentials_aligned": {"r²SCAN+rVV10": {"valence_band_top_eV": 0.0, "conduction_band_bottom_eV": 1.02}, "HSE06": {"valence_band_top_eV": -0.29, "conduction_band_bottom_eV": 1.19}}, "host_static_permittivity_in_r²SCAN_principal_values": [5.8, 14.8, 14.8], "r²SCAN+rVV10": {"moments_and_shares": "within VASP's atomic spheres", "by_charge": {"+2": {"nearest_atoms_Å": {"S": [2.46, 2.46, 2.48, 2.48, 2.54, 2.54]}, "largest_move_of_a_host_atom_Å": 0.16, "the_cell's_moment_μB": 1, "moment_on_the_guest_μB": 0.26, "highest_filled_orbital": {"eV": 0.2, "percent_on_the_guest": 27}, "lowest_empty_orbital": {"eV": 0.41, "percent_on_the_guest": 18}}, "+1": {"nearest_atoms_Å": {"S": [2.46, 2.47, 2.49, 2.49, 2.55, 2.55]}, "largest_move_of_a_host_atom_Å": 0.17, "the_cell's_moment_μB": 2, "moment_on_the_guest_μB": 0.43, "highest_filled_orbital": {"eV": 0.3, "percent_on_the_guest": 18}, "lowest_empty_orbital": {"eV": 0.73, "percent_on_the_guest": 21}}, "-1": {"nearest_atoms_Å": {"S": [2.06], "Mo": [2.4, 2.41, 2.47]}, "largest_move_of_a_host_atom_Å": 1.61, "the_cell's_moment_μB": 0, "highest_filled_orbital": {"eV": -0.05, "percent_on_the_guest": 3}, "lowest_empty_orbital": {"eV": 1.29, "percent_on_the_guest": 0}}}}, "HSE06": {"moments_and_shares": "Hirshfeld's and Voronoi's, in our DFT code", "by_charge": {"+2": {"nearest_atoms_Å": {"S": [2.46, 2.46, 2.47, 2.47, 2.56, 2.56]}, "largest_move_of_a_host_atom_Å": 0.17, "the_cell's_moment_μB": 1, "moment_on_the_guest_μB": 0.37, "highest_filled_orbital": {"eV": 0.15, "percent_on_the_guest": 31}, "lowest_empty_orbital": {"eV": 0.83, "percent_on_the_guest": 20}}, "+1": {"nearest_atoms_Å": {"S": [2.47, 2.48, 2.5, 2.5, 2.56, 2.56]}, "largest_move_of_a_host_atom_Å": 0.17, "the_cell's_moment_μB": 2, "moment_on_the_guest_μB": 0.59, "highest_filled_orbital": {"eV": 0.38, "percent_on_the_guest": 21}, "lowest_empty_orbital": {"eV": 1.15, "percent_on_the_guest": 24}}, "-1": {"nearest_atoms_Å": {"S": [2.04], "Mo": [2.4, 2.4, 2.47]}, "largest_move_of_a_host_atom_Å": 1.59, "the_cell's_moment_μB": 0, "highest_filled_orbital": {"eV": -0.14, "percent_on_the_guest": 5}, "lowest_empty_orbital": {"eV": 1.67, "percent_on_the_guest": 0}}}}, "DD-RSH-CAM": {"moments_and_shares": "Hirshfeld's and Voronoi's, in our DFT code", "by_charge": {"+2": {"nearest_atoms_Å": {"S": [2.46, 2.47, 2.47, 2.48, 2.56, 2.56]}, "largest_move_of_a_host_atom_Å": 0.16, "the_cell's_moment_μB": 1, "moment_on_the_guest_μB": 0.35, "highest_filled_orbital": {"eV": 0.19, "percent_on_the_guest": 30}, "lowest_empty_orbital": {"eV": 0.84, "percent_on_the_guest": 20}}, "+1": {"nearest_atoms_Å": {"S": [2.47, 2.48, 2.5, 2.5, 2.56, 2.56]}, "largest_move_of_a_host_atom_Å": 0.16, "the_cell's_moment_μB": 2, "moment_on_the_guest_μB": 0.57, "highest_filled_orbital": {"eV": 0.35, "percent_on_the_guest": 20}, "lowest_empty_orbital": {"eV": 1.13, "percent_on_the_guest": 24}}, "-1": {"nearest_atoms_Å": {"S": [2.05], "Mo": [2.4, 2.41, 2.47]}, "largest_move_of_a_host_atom_Å": 1.6, "the_cell's_moment_μB": 0, "highest_filled_orbital": {"eV": -0.13, "percent_on_the_guest": 4}, "lowest_empty_orbital": {"eV": 1.67, "percent_on_the_guest": 0}}}}}, "structure": {"host": {"relaxed_in": "r²SCAN+rVV10", "relaxed_by": "our DFT code", "cell": {"a": 3.173, "c": 12.436}, "sites": [["Mo", "2c", "1/3", "2/3", 0.25], ["S", "4f", "1/3", "2/3", 0.6249]], "starting_structure": "a measured one from the Crystallography Open Database"}, "defect_in_r²SCAN+rVV10": {"supercell_vectors_Å": [[9.52, 0.0, 0.0], [4.76, 8.244, 0.0], [0.0, 0.0, 12.436]], "the_16_nearest_atoms_from_the_guest_by_charge_Å": {"+2": [["S", 0.01, -1.82, 1.66], ["S", -0.01, 1.82, -1.66], ["S", -1.57, 0.93, 1.67], ["S", 1.57, -0.93, -1.67], ["S", -1.62, -0.94, -1.71], ["S", 1.62, 0.95, 1.71], ["Mo", -1.6, -0.92, 3.21], ["Mo", 1.6, 0.92, -3.21], ["Mo", 1.6, -0.91, 3.23], ["Mo", -1.6, 0.91, -3.23], ["Mo", 0.01, 1.85, 3.24], ["Mo", 0.0, -1.84, -3.24], ["S", -3.17, 1.83, -1.65], ["S", 3.17, -1.83, 1.65], ["S", -3.18, -1.83, 1.64], ["S", 0.0, -3.66, -1.65]], "+1": [["S", 0.01, -1.82, 1.66], ["S", 0.0, 1.82, -1.66], ["S", -1.58, 0.94, 1.67], ["S", 1.59, -0.93, -1.68], ["S", -1.63, -0.95, -1.72], ["S", 1.63, 0.95, 1.71], ["Mo", -1.6, -0.91, 3.21], ["Mo", 1.6, 0.92, -3.21], ["Mo", 1.6, -0.91, 3.23], ["Mo", -1.6, 0.91, -3.23], ["Mo", 0.01, 1.84, 3.23], ["Mo", 0.0, -1.84, -3.24], ["S", -3.17, 1.83, -1.65], ["S", 3.17, -1.83, 1.65], ["S", 0.0, -3.66, -1.65], ["S", -3.18, -1.83, 1.65]], "-1": [["S", -0.01, 0.83, -1.88], ["Mo", -1.66, -0.92, 1.46], ["Mo", 1.67, -0.93, 1.46], ["Mo", 0.0, 1.95, 1.52], ["S", 0.0, 0.01, 2.97], ["S", -1.61, -2.7, -0.17], ["S", 1.6, -2.71, -0.16], ["S", 3.15, 0.03, -0.17], ["S", -3.17, 0.02, -0.17], ["S", 1.54, 2.79, -0.12], ["S", -1.55, 2.79, -0.12], ["Mo", 0.0, -3.62, 1.37], ["Mo", -3.17, 1.87, 1.37], ["Mo", 3.18, 1.87, 1.38], ["S", 1.55, -0.87, -3.66], ["S", -1.56, -0.87, -3.66]]}}}, "notes": {"on all the methods": ["Charges from +3 to −3 were calculated, in a supercell of 54 atoms whose images lie 9.5 Å apart. There, at one mean-value k-point, away from Γ, VASP relaxed 127 defect structures with PBEsol, and then, with r²SCAN+rVV10, the best at each charge that the defect held. A relaxation stops, often at its first step in the second functional, once it is predicted to gain under 4 meV more in the first or 8 meV in the second (16 after its first step), and that gain is counted. One that runs out of steps may have up to 50 meV left. The size correction (after Kumagai and Oba) uses a static permittivity of 5.8 to 14.8 by axis. That correction takes the crystal as uniform, and served for the search's comparisons of sites, structures and spins in PBEsol and r²SCAN+rVV10, and for relaxation energies. For the formation energies and levels it was then replaced, in each functional and supercell, by a like correction for a Gaussian charge in a stack of dielectric slabs, one for each layer, with 0.7 Å of vacuum between them and the same overall permittivities. That includes a dipole across the nearest gap between layers, whose size was matched to the far atoms' potentials. None of the tests against measurements used the slabs. Of the structures in PBEsol, 84 began from random places, at charges of +3, +2, +1, 0, −1, −2 and −3, and 36 of these came to no usable end. Where PBEsol left other forms near the best there, the lowest few were relaxed in r²SCAN+rVV10 too. Last, seven in PBEsol began from the best structure of a nearby charge. That stage found no clearly lower state that is counted.", "Each layer's mean position in its plane was held, since in a supercell one defect can make whole layers slide, as it couldn't in a large crystal.", "Only its likeliest places and some random ones were calculated, so a lower one may have been missed.", "A guest that takes a host atom's site, and leaves that atom between the others, can count as this defect too, but the search often misses such forms. The values aren't compared with those of the two as separate defects, which may cost less.", "At a charge of −1 it has in effect taken one S's site in the first supercell, so the atom without a site is the host's.", "Only the nearest neighbours are listed, so longer bonds may be left out.", "Every value leaves out spin–orbit coupling, which in r²SCAN+rVV10 hardly changes the host's gap.", "The host was relaxed with its symmetry kept. On a coarser k-mesh that both codes took, VASP's gap with the supercell's PAW files differs from our DFT code's in HSE06 by +0.013 eV (+0.9%), and in DD-RSH-CAM by +0.011 eV (+0.7%).", "DD-RSH-CAM's share of exact exchange comes from the electronic permittivity in r²SCAN, and wasn't made self-consistent. Fitted to the screening in the random-phase approximation on r²SCAN's bands, its inverse range is 1.39 Å⁻¹.", "The search can still miss a lower structure. In 91 settled defects of a random sample, twelve further random starting structures at each charge that they held lowered the least energy at some Fermi level by over 0.1 eV in 11, in r²SCAN's first supercell. The median of those falls was 0.4 eV (17% of the gap), and the largest 1.9 eV. Counting unstable charges too, 27 of 424 states fell by over 0.1 eV. This record's values include no such further random structures.", "To scale any error here, 0.1 eV is 6.8% of this crystal's gap in HSE06. The tests and other runs of ours that the methods' notes cite mostly used earlier builds of the programs."], "on r²SCAN+rVV10": ["Aligned by the mean electrostatic potential, HSE06's valence-band top lies 0.29 eV below r²SCAN+rVV10's, and its conduction-band bottom 0.17 eV above r²SCAN+rVV10's, whose gap is 1.02 eV with the supercell's settings. Unless it is said below, a deep level stays put while those edges move, so its depth changes by that edge's shift.", "With r²SCAN+rVV10, VASP also relaxed the states that are stable or nearly so in a larger supercell, of 114 atoms whose images lie 13.8 Å apart, and corrected them likewise. That changed their energies by −0.06 eV at +3, −0.07 eV at +2, +0.01 eV at +1, −0.02 eV at 0 and −0.04 eV at −1. In that cell they and the perfect crystal were last relaxed with four k-points in place of one, which by itself changed their energies by up to 0.01 eV. The results include those changes, while the structures and the relaxation that follows a capture are the first cell's. Any other charge takes the change of the nearest one that was repeated. Counting from the valence-band top, the first cell alone gave (+2/+1) at 0.31 eV; (+1/−1) at 0.74 eV.", "The level (+1/−1) takes more than one electron at once, but there the charge 0 lies 0.08 eV higher, so near that a negative U isn't shown.", "At a charge of −1, it has 1 S at 2.06 Å and 3 Mo at 2.40 to 2.47 Å, and one S atom has moved 1.6 Å away from it, and two S have formed a bond of 2.26 Å. At a charge of +1, with two unpaired electrons and 62% of the atoms' spin on one As and four Mo, it has 6 S at 2.46 to 2.55 Å. At a charge of +2, with one unpaired electron and 63% of the atoms' spin on one As and two Mo, it has 6 S at 2.46 to 2.54 Å.", "At a charge of 0 the defect can capture a hole from the valence-band top, which frees 0.80 eV. The atoms then move, by 1.7 amu^½ Å in mass-weighted distance, and give 0.08 eV to phonons, so the emission peaks at 0.72 eV. By the forces that set off that motion, the phonons' mean energy is 25 meV, and so the Huang–Rhys factor is 3.3. That makes the band 0.10 eV wide at half its height in the cold, and 0.16 eV at 300 K. The two states' parabolas cross 1.6 eV up, which is the classical barrier to capture without light. Any error in HSE06's gap passes into these energies. This capture is at the level (+1/0), 0.80 eV above the valence-band top and 0.68 eV below the conduction-band bottom. That isn't among the levels above, since the state at a charge of 0 misses being stable by 0.08 eV where it comes nearest. In that state, with three unpaired electrons, it has 6 S at 2.52 Å. Stiff modes rule the phonons' mean energy, so the Huang–Rhys factor is a lower bound. In our tests of an earlier version of this method in GaN, emission peaks were 0.15 to 0.9 eV too low, or 4 to 26% of its gap.", "These numbers aren't settled, and are only for information. With the Fermi level at the valence-band top, the formation energy came out at 9.23 eV at a charge of −3.", "The size correction reaches 1.9 eV in the first supercell, so the energy at a charge of +3 is less sure.", "The chemical potentials rest on energies at 0 K in r²SCAN+rVV10, by our DFT code, of the elements, the host and any competing phases, each relaxed within its symmetry and searched for lower magnetic states in small cells. Those phases were picked from lists of known and predicted crystals by earlier calculations and learned potentials' estimates, so one may have been missed. Unmeasured cells that seem to be only the host with a little of the guest weren't counted."], "on HSE06": ["Our DFT code then relaxed the perfect cell and eight of the defect's structures in HSE06, on the same lattice but without dispersion forces. The perfect cell's atoms moved by up to 0.02 Å, which gained 0.14 eV, and the defect's structures were given the same moves beforehand. The valence-band top and the gap of 1.35 eV are HSE06's by our DFT code for the crystal's own cell, whose atoms were relaxed likewise, but on a k-mesh and with its symmetry kept. That narrowed the gap by 0.13 eV.", "At each structure's end our DFT code searched for a lower electronic state, with the net spin free. The atoms were held in that search, so it can miss a state that is lower only once they have moved. For the states that count it found none more than 0.03 eV lower.", "With r²SCAN+rVV10, VASP also relaxed the states that are stable or nearly so in a larger supercell, of 114 atoms whose images lie 13.8 Å apart, and corrected them likewise. That changed their energies by −0.06 eV at +3, −0.07 eV at +2, +0.01 eV at +1, −0.02 eV at 0 and −0.04 eV at −1. In that cell they and the perfect crystal were last relaxed with four k-points in place of one, which by itself changed their energies by up to 0.01 eV. HSE06 wasn't run in that cell, and its energies at those charges are given the same changes. Any other charge takes the change of the nearest one that was repeated.", "As the Fermi level rises through the gap, the defect's charge goes from +2 to +1, then −1. (+2/+1) lies 0.36 eV above the valence-band top and 0.99 eV below the conduction-band bottom. (+1/−1) lies 0.50 eV above the valence-band top and 0.84 eV below the conduction-band bottom. It takes more than one electron at once (negative U), and there the charge 0 lies 0.24 eV higher.", "Counting from the valence-band top, the study from r²SCAN+rVV10's energies, in HSE06's gap of 1.48 eV on r²SCAN's structure, has (+2/+1) at 0.40 eV; (+1/−1) at 0.72 eV.", "At a charge of −1, it has 1 S at 2.04 Å and 3 Mo at 2.40 to 2.47 Å, and one S atom has moved 1.6 Å away from it, and two S have formed a bond of 2.30 Å. At a charge of +1, with two unpaired electrons, it has 6 S at 2.47 to 2.56 Å. At a charge of +2, with one unpaired electron and 59% of the atoms' spin on one As and two Mo, it has 6 S at 2.46 to 2.56 Å.", "The defect's own relaxation in HSE06 gained 0.01 eV at +3, 0.02 eV at +2, 0.00 eV at +1, 0.00 eV at 0, 0.02 eV at −1, 0.01 eV at −2 and 0.02 eV at −3.", "The following capture's numbers are only for information, and aren't settled, since one of its two states isn't counted as stable. At a charge of 0 the defect can capture a hole from the valence-band top, which frees 0.75 eV. The atoms then move, by 1.8 amu^½ Å in mass-weighted distance, and give 0.08 eV to phonons, so the emission peaks at 0.67 eV. They relax too little within the cell for the phonons' energy to be told from noise, but by a classical estimate the band is 0.15 eV wide at half its height at 300 K. As it came, that energy is 26 meV, for a Huang–Rhys factor of 3.0, which is only for information. The two states' parabolas cross 1.4 eV up, which is the classical barrier to capture without light. Any error in HSE06's gap passes into these energies. This capture is at the level (+1/0), 0.75 eV above the valence-band top and 0.60 eV below the conduction-band bottom. That isn't among the levels above, since the state at a charge of 0 misses being stable by 0.24 eV where it comes nearest. In that state, with three unpaired electrons, it has 6 S at 2.54 Å."], "on DD-RSH-CAM": ["Our DFT code then relaxed the perfect cell and eight of the defect's structures in DD-RSH-CAM, on the same lattice but without dispersion forces. The perfect cell's atoms moved by up to 0.02 Å, which gained 0.14 eV, and the defect's structures were given the same moves beforehand. The valence-band top and the gap of 1.38 eV are DD-RSH-CAM's by our DFT code for the crystal's own cell, whose atoms were relaxed likewise, but on a k-mesh and with its symmetry kept. That narrowed the gap by 0.11 eV. DD-RSH-CAM's share of exact exchange falls from 100% at short range to 8% at long range, which is the inverse of the crystal's electronic permittivity, and is half way between at 0.3 Å. Where a band edge is made of d levels whose shell isn't full, DD-RSH-CAM's gap can be far too wide: by 1 to 3 eV in the monoxides from MnO to NiO (Liu et al., 2020, J. Phys.: Condens. Matter 32, 015502). In our tests it is 0.7 eV too wide in TiO₂, whose shell is empty, and in LiCoO₂, whose cobalt has no moment, it is 6.5 eV where HSE06 gives 4.2.", "At each structure's end our DFT code searched for a lower electronic state, with the net spin free. The atoms were held in that search, so it can miss a state that is lower only once they have moved. For the states that count it found none more than 0.03 eV lower.", "With r²SCAN+rVV10, VASP also relaxed the states that are stable or nearly so in a larger supercell, of 114 atoms whose images lie 13.8 Å apart, and corrected them likewise. That changed their energies by −0.06 eV at +3, −0.07 eV at +2, +0.01 eV at +1, −0.02 eV at 0 and −0.04 eV at −1. In that cell they and the perfect crystal were last relaxed with four k-points in place of one, which by itself changed their energies by up to 0.01 eV. DD-RSH-CAM wasn't run in that cell, and its energies at those charges are given the same changes. Any other charge takes the change of the nearest one that was repeated.", "As the Fermi level rises through the gap, the defect's charge goes from +2 to +1, then −1. (+2/+1) lies 0.35 eV above the valence-band top and 1.03 eV below the conduction-band bottom. (+1/−1) lies 0.52 eV above the valence-band top and 0.85 eV below the conduction-band bottom. It takes more than one electron at once (negative U), and there the charge 0 lies 0.20 eV higher.", "Counting from the valence-band top, the study from r²SCAN+rVV10's energies, in HSE06's gap of 1.5 eV, has (+2/+1) at 0.40 eV; (+1/−1) at 0.72 eV. That puts (+2/+1) 1.08 eV and (+1/−1) 0.76 eV below HSE06's conduction-band bottom.", "At a charge of −1, it has 1 S at 2.05 Å and 3 Mo at 2.40 to 2.47 Å, and one S atom has moved 1.6 Å away from it, and two S have formed a bond of 2.29 Å. At a charge of +1, with two unpaired electrons, it has 6 S at 2.47 to 2.56 Å. At a charge of +2, with one unpaired electron and 58% of the atoms' spin on one As and two Mo, it has 6 S at 2.46 to 2.56 Å.", "The defect's own relaxation in DD-RSH-CAM gained 0.01 eV at +3, 0.02 eV at +2, 0.00 eV at +1, 0.00 eV at 0, 0.02 eV at −1, 0.01 eV at −2 and 0.02 eV at −3.", "The following capture's numbers are only for information, and aren't settled, since one of its two states isn't counted as stable. At a charge of 0 the defect can capture a hole from the valence-band top, which frees 0.72 eV. The atoms then move, by 1.8 amu^½ Å in mass-weighted distance, and give 0.07 eV to phonons, so the emission peaks at 0.65 eV. They relax too little within the cell for the phonons' energy to be told from noise, but by a classical estimate the band is 0.15 eV wide at half its height at 300 K. As it came, that energy is 26 meV, for a Huang–Rhys factor of 2.9, which is only for information. The two states' parabolas cross 1.4 eV up, which is the classical barrier to capture without light. Any error in DD-RSH-CAM's gap passes into these energies. This capture is at the level (+1/0), 0.72 eV above the valence-band top and 0.65 eV below the conduction-band bottom. That isn't among the levels above, since the state at a charge of 0 misses being stable by 0.20 eV where it comes nearest. In that state, with three unpaired electrons, it has 6 S at 2.53 Å."]}, "run_times": ["HSE06 single point, with a search for lower states, in our DFT code (54 atoms): 192 s on 8 vCPUs (AMD EPYC).", "HSE06 relaxation, with a search for lower states, in our DFT code (54 atoms): 106 s on 8 vCPUs (AMD EPYC).", "HSE06 band edges of the host in our DFT code (6 atoms): 6 s on 16 vCPUs (AMD EPYC).", "HSE06 relaxation of the host's own cell in our DFT code (6 atoms): 13 s on 8 vCPUs (AMD EPYC).", "HSE06 band edges of the host in our DFT code (6 atoms): 16 s on 8 vCPUs (Intel Xeon).", "HSE06 relaxation, with a search for lower states, in our DFT code, 8 runs (55 atoms): 13 to 35 s each on one H200.", "DD-RSH-CAM single point, with a search for lower states, in our DFT code (54 atoms): 242 s on 8 vCPUs (AMD EPYC).", "DD-RSH-CAM relaxation, with a search for lower states, in our DFT code (54 atoms): 112 s on 8 vCPUs (AMD EPYC).", "DD-RSH-CAM band edges of the host in our DFT code (6 atoms): 6 s on 16 vCPUs (AMD EPYC).", "DD-RSH-CAM relaxation of the host's own cell in our DFT code (6 atoms): 11 s on 8 vCPUs (AMD EPYC).", "DD-RSH-CAM band edges of the host in our DFT code (6 atoms): 17 s on 8 vCPUs (Intel Xeon).", "DD-RSH-CAM relaxation, with a search for lower states, in our DFT code, 8 runs (55 atoms): 21 to 48 s each on one H200.", "HSE06 single point, with a search for lower states, in our DFT code (55 atoms): 14 s on one H200.", "DD-RSH-CAM single point, with a search for lower states, in our DFT code (55 atoms): 30 s on one H200.", "HSE06 single point of a reference in our DFT code (2 atoms): 28 s on 8 vCPUs (AMD EPYC).", "r²SCAN+rVV10 single point, with a search for lower states, in our DFT code, 4 runs (54 to 55 atoms): 55 to 67 s each on 8 vCPUs (AMD EPYC).", "r²SCAN+rVV10 single point of a reference in our DFT code (2 atoms): 7 s on 8 vCPUs (Intel Xeon)."]}